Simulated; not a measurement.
{"formula": "K2Cd2O3", "space_group": "P2_1/c", "property": "effective masses", "method": {"name": "r²SCAN without spin–orbit coupling or phonons, as the bare bands' conductivity masses, averaged over each edge's carriers at 300 K", "program": "The DFT code and BoltzTraP2 26.3.1"}, "notes": ["A carrier's mass is the harmonic mean over directions.", "The distance to the next band is the least at one k-point, among the states within 0.1 eV of the edge.", "The remaining notes are on the crystal's structure and ground state.", "The gap of an oxide of Zn, Cd, In or tetravalent Sn in r²SCAN is often half the real one."], "caution": "Some of these results are doubtful; see the notes after them.", "structure": {"cell": {"a": 6.423, "b": 6.629, "c": 6.768, "beta": 117.88}, "sites": [["K", "4e", 0.1596, 0.1546, 0.4118], ["Cd", "4e", 0.3386, 0.6262, 0.5773], ["O", "2a", 0, 0, 0], ["O", "4e", 0.3704, 0.5986, 0.2626]], "relaxed_in": "r²SCAN", "starting_structure": "a measured one from the Crystallography Open Database"}, "values": {"electron_mass_mₑ": 0.26, "electron_masses_by_direction_mₑ": {"along b": 0.24, "at 13° from a": 0.26, "at 13° from the normal to the ab plane": 0.3}, "electron_density_of_states_mass_mₑ": 0.25, "effective_density_of_conduction_states_at_300_K_per_cm3": 3.2e+18, "conduction_bottom_at": "Γ", "distance_to_the_next_conduction_band_eV": 3.65, "hole_mass_mₑ": 1.6, "hole_masses_by_direction_mₑ": {"along b": 1.1, "at 9° from the normal to the bc plane": 1.4, "at 9° from c": 3.3}, "hole_density_of_states_mass_mₑ": 1.7, "effective_density_of_valence_states_at_300_K_per_cm3": 5.5e+19, "valence_top_at": "Γ", "distance_to_the_next_valence_band_eV": 0.0}, "ground_state": {"method": "r²SCAN", "program": "dft", "energy_above_hull_meV_per_atom": 0, "magnetic_order": "none"}, "notes_on_the_results": {"notes": ["The gap of these bands, 1.07 eV, is well under HSE06's with spin–orbit coupling, 1.93, so a light band's mass is probably too light."], "on_the_method": {"known_error": "These bands' gap is far from HSE06's, which our tests don't cover, and a light band's mass can then be off by a factor of two or more."}}, "run_times": {"this_property": ["r²SCAN single point with band energies, 5 runs (14 atoms, 36 k-points): from 7 s (bands at 69 k-points) to 17 s (bands at 320 k-points) on 16 vCPUs (AMD EPYC), summing to 67 s.", "BoltzTraP2, band interpolation and Boltzmann transport (14 atoms, 5 bands, 571 irreducible k-points): 6 s on 4 vCPUs (Intel Xeon).", "Together these used 18 vCPU-minutes."]}}